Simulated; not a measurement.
{"formula": "Tl5GaI6", "space_group": "C2/m", "property": "Bader charges", "method": {"name": "r²SCAN+rVV10, with Bader's analysis of the density", "program": "our DFT code", "known_error": "In our tests on over 100 crystals, our DFT code's and VASP's mean charges of an element differed by 0.01 e in the median, and by about 0.3 e at most, in perchlorates, where our DFT code's match a calculation with all the electrons."}, "notes": ["A Bader charge is not an oxidation state: in a salt it's usually smaller, and in an alloy it also counts how the atoms share the space.", "Our own script averages the atoms' charges, and gives any maximum of the density on a bond between two like atoms of a non-metal or metalloid to those atoms.", "The values leave out spin–orbit coupling.", "The remaining notes are on the crystal's structure and ground state.", "Without spin–orbit coupling, the gap in r²SCAN+rVV10 of a halide of Tl or Pb is typically about 10% too narrow.", "With spin–orbit coupling a gap in r²SCAN+rVV10 is usually too narrow, so it needn't be nearer the real one than the gap without."], "values": {"mean_charges_e": {"Tl": 0.58, "Ga": 0.57, "I": -0.58}, "mean_basin_volumes_Å3": {"Tl": 33.5, "Ga": 25.6, "I": 49.2}}, "structure": {"cell": {"a": 8.45, "b": 14.548, "c": 8.419, "beta": 109.35}, "sites": [["Tl", "2a", 0, 0, 0], ["Tl", "4g", 0, 0.3268, 0], ["Tl", "4h", 0, 0.1637, 0.5], ["Ga", "2d", 0, 0.5, 0.5], ["I", "4i", 0.2646, 0, 0.7512], ["I", "8j", 0.2387, 0.3397, 0.7393]], "relaxed_in": "r²SCAN+rVV10", "starting_structure": "a calculated one from the Alexandria database"}, "ground_state": {"method": "r²SCAN+rVV10", "program": "our DFT code", "energy_above_hull_meV_per_atom": 50, "magnetic_order": "none"}, "run_times": {"this_property": ["Our DFT code, r²SCAN+rVV10 single point with Bader charges (12 atoms, 84 k-points): 28 s on 16 vCPUs (Intel Xeon)."]}}